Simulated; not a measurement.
{"title": "The resistivity that dilute Si adds to Au", "method": "Plane-wave PAW DFT in our DFT code, at 570 eV with a Fermi–Dirac smearing of 0.1 eV. In a small cell of 64 sites, r²SCAN relaxed each defect from one or more shaken starts with no symmetry, and the lowest end was searched for lower electronic and magnetic states in each functional but LAK, which is run without spin, and only where r²SCAN finds no moment. A moment that gains under 0.01 eV is dropped. That form, and up to two within 0.2 eV of it, were then relaxed with their symmetry held in a large cell of 216 sites at the crystal's own lattice, which chose between them. The resistivity is that of a lone defect in the infinite metal, to all orders in the large cell's self-consistent potential (on 4×4×4 k-points), and is averaged over its equivalent sites and orientations. One at.% is one defect for each 100 of the crystal's atoms. PBEsol, RPBE and LAK take the same structure, scaled to their own volume of the crystal. It's the cold, dilute limit, with no phonons, clusters or Kondo effect, and with no spin–orbit coupling unless that is named.", "our tests": "In our r²SCAN tests on about ten symmetric defects in six good metals, a denser mesh or a smearing of 0.04 eV changed the resistivity by at most 2%, and a cell of half the size by at most 4% (or 5% for one very weak scatterer). On 28 impurities' places, about twice as many fresh starts of the same kinds found nothing lower by more than about 0.01 eV, but other kinds of start often did. The functionals' spread is no bound on the error. Where H, B, C, N, O, F, P, S, Cl or Ar stands for a host atom, it was also searched from farther off that site. That found a lower form or pair at about one site in five, as their records say. Other guests had that search only in a few roomy hosts. About 600 of the searched sites also had a wider search in VASP, which led to a still lower form or pair at about 4% of them, so some of the rest probably have one too.", "lab check": "This method passed its lab check on elemental metals. The main method differed from the measured residual resistivities of 67 solutes and vacancies, in 12 elemental metals, by 30% on average, where our limit for passing is 35%. The 6 vacancies were off by a factor of 1.6 on average (5 too high), and the 12 solutes in cobalt by a factor of 1.6 on average (11 too low). The worst was a magnetic solute, too low by a factor of 4.9 in r²SCAN, but within a quarter in three other functionals. The main method differed from 6 less certain values, among them Ru's only two, by a factor of 2.3 on average. We found no measurement for Rh, Ir or a compound.", "host": {"formula": "Au", "structure": "fcc", "space group": "Fm-3m (225)", "a, b and c in r²SCAN, Å": [4.124, 4.124, 4.124]}, "defects": [{"defect": "Si on the Au site", "the added resistivity in the dilute limit, in µΩ·cm per at.%, as a mean over directions": {"r²SCAN": 5.3, "PBEsol": 5.21, "RPBE": 5.65, "LAK": 5.93}, "the methods' range, as % of their mean": 13, "that resistivity from the small cell, in r²SCAN": {"relaxed": 5.37, "with the host's atoms left on their sites": 5.28, "relaxed, with spin–orbit coupling": 5.48}, "the relaxed defect, in r²SCAN": {"nearest atoms' distances from it, Å (and those of their sites in the perfect crystal)": ["4 Au at 2.69 (2.69)", "1 Au at 2.85 (2.93)", "2 Au at 2.85 (2.94)", "1 Au at 2.86 (2.94)", "2 Au at 3.16 (3.16)", "2 Au at 3.16 (3.17)"], "largest move of a host atom, Å": 0.09, "distance from the site's middle, Å": 0.34, "swelling of the crystal at a fixed number of sites, Å³, from the stress": -1.5, "Bader charge, e": 0.61}, "search": {"starts": 1}}], "series": ["The resistivity of Si in place of an atom in conductors for wiring", "The resistivity of foreign atoms on the Au site of Au"], "structures, in r²SCAN": {"crystal": {"primitive vectors, Å": [[0.0, 2.0622, 2.0622], [2.0622, 0.0, 2.0622], [2.0622, 2.0622, 0.0]], "atoms, Å": ["Au 0 0 0"], "supercell, in primitive vectors": [[6, 0, 0], [0, 6, 0], [0, 0, 6]]}, "Si on the Au site": {"place in the crystal, Å": [0.0, 0.0, 0.0], "nearest atoms, from there": ["Si -0.003 -0.003 0.338", "Au -2 -2 -0.014", "Au -2.002 2.001 -0.015", "Au 2.001 -2.002 -0.015", "Au 2.002 2.002 -0.015", "Au -2.04 0 -2.076", "Au 0 2.04 -2.075", "Au 0 -2.04 -2.076", "Au 2.04 0 -2.075", "Au 2.053 0 2.074", "Au 0 2.053 2.074", "Au 0 -2.054 2.076", "Au -2.054 0 2.076", "Au 0 4.13 -0.008", "Au 4.13 0 -0.008", "Au -4.131 0 -0.008", "Au 0 -4.131 -0.008", "Au 0 0 -4.151", "Au 0 0 4.183"]}}, "run_times": ["r²SCAN relaxation of the perfect crystal in our DFT code (1 atoms): 6 s on 8 vCPUs (AMD EPYC).", "r²SCAN relaxations from several starts, without symmetry, in our DFT code (64 atoms): 481 s on 16 vCPUs (AMD EPYC 9R45).", "r²SCAN search for lower electronic states in our DFT code (64 atoms): 491 s on 16 vCPUs (Intel Xeon).", "PBEsol stresses of the perfect crystal, for its volume, in our DFT code (1 atoms): 8 s on 8 vCPUs (AMD EPYC).", "PBEsol search for lower electronic states in our DFT code (64 atoms): 261 s on 16 vCPUs (AMD EPYC).", "RPBE stresses of the perfect crystal, for its volume, in our DFT code (1 atoms): 7 s on 8 vCPUs (AMD EPYC).", "RPBE search for lower electronic states in our DFT code (64 atoms): 643 s on 16 vCPUs (Intel Xeon 6975P-C).", "r²SCAN relaxation in our DFT code, in which at least one calculation stopped for want of memory: 772 s on 16 vCPUs (AMD EPYC 9755).", "r²SCAN relaxation in our DFT code (216 atoms): 48 s on one H100.", "r²SCAN residual resistivity in our DFT code, in which at least one calculation stopped for want of memory: 4 s on 16 vCPUs (Intel Xeon Platinum 8488C).", "r²SCAN residual resistivity in our DFT code (216 atoms): 63 s on one H100.", "PBEsol residual resistivity in our DFT code, in which at least one calculation stopped for want of memory: 3 s on 16 vCPUs (Intel Xeon 6975P-C).", "PBEsol residual resistivity in our DFT code (216 atoms): 53 s on one H100.", "RPBE residual resistivity in our DFT code, in which at least one calculation stopped for want of memory: 3 s on 16 vCPUs (Intel Xeon 6975P-C).", "RPBE residual resistivity in our DFT code (216 atoms): 59 s on one H100.", "LAK stresses of the perfect crystal, for its volume, in our DFT code (1 atoms): 8 s on 8 vCPUs (AMD EPYC).", "LAK residual resistivity in our DFT code, in which at least one calculation stopped for want of memory: 12 s on 16 vCPUs (Intel Xeon).", "LAK residual resistivity in our DFT code (216 atoms): 66 s on one H100.", "r²SCAN residual resistivity in our DFT code, 2 runs (64 atoms): 98 to 119 s each on 16 vCPUs (AMD EPYC).", "r²SCAN+SOC residual resistivity in our DFT code, in which at least one calculation stopped for want of memory: 937 s on 16 vCPUs (Intel Xeon).", "r²SCAN+SOC residual resistivity in our DFT code (64 atoms): 32 s on one H100.", "r²SCAN single point on the perfect supercell in our DFT code, 2 runs (64 to 216 atoms): 9 to 58 s each on 16 vCPUs (AMD EPYC).", "PBEsol single point on the perfect supercell in our DFT code (216 atoms): 45 s on 16 vCPUs (AMD EPYC).", "RPBE single point on the perfect supercell in our DFT code (216 atoms): 45 s on 16 vCPUs (AMD EPYC).", "r²SCAN stresses of the perfect crystal, for its volume, in our DFT code (1 atoms): 6 s on 8 vCPUs (AMD EPYC)."]}